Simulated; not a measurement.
{"formula": "NiPd3Si4", "space_group": "P2_1/m", "property": "lattice thermal conductivity", "of": {"temperature_K": 300}, "method": {"name": "the phonons' Boltzmann equation with three-phonon, four-phonon and isotope scattering but none by electrons, and wave-like tunnelling between branches, on forces from r²SCAN", "program": "The DFT code, phono3py 4.13 and FourPhonon 1.3, with our own scripts for the force constants", "known_error": "In our test on six metals, against the lattice's part in published calculations that have the electrons' scattering, three came within 15% and three were about 2 to 4 times too high, and four carbides and nitrides that we checked for their high values were 4 to 9 times too high."}, "notes": ["The conductivity is the ordered model's. Scattering by disorder is left out, so the disordered alloy's may be several times lower, above all where it mixes unlike masses.", "The conductivity is a mean over directions, for the perfect lattice as it is at 0 K, whether or not that survives to this temperature.", "The force constants were fitted to the forces in 86 randomly displaced supercells, without the long-range forces of Born charges, which need a gap.", "In r²SCAN the crystal has no gap, or one of under 0.1 eV. Heat that electrons carry, which is most of a good metal's, is left out, and so is their scattering of phonons. In our test, InAs, InSb and black phosphorus, whose calculated gaps are under 0.1 eV, came within 13% of their measured conductivities. Cu, TiC and θ-TaN came within 15% of the lattice's part in published calculations that have that scattering, but W was 4 times as high. Al was about 2 to 3.5 times as high as published even without it. TiN, HfN, TaC and NbC, which were checked for their high values, were 4 to 9 times as high as published lattice parts.", "The strongest bonds set the cubic forces' share, which says little of a loosely held atom.", "The carriers' medians are weighted by the heat that each mode carries, and that of the free path needn't be the product of the other two. These medians follow whichever modes still carry the heat, so more scattering can raise them.", "Branches are counted from the lowest at each wavevector.", "The phonons' mesh has 351 wavevectors, and a listed mode's share of the heat is that of all its equivalent wavevectors together. The modes nearest Γ also stand for the longer waves that the mesh misses, so their shares, and those of the lowest frequencies, depend on the mesh.", "Tunnelling between branches is in the conductivity, and is left out of the shares of the heat and of the medians. Tunnelling isn't calculated again for any figure in grains, with one isotope or without four-phonon scattering.", "The grains' walls are taken to scatter every phonon.", "The heat capacity and the diffusivity too are the vibrations' alone.", "The supercells' electrons are smeared by 0.2 eV, which weakens any anomaly that comes from the Fermi surface.", "Wavevectors q are in the reciprocal axes of the conventional cell."], "structure": {"cell": {"a": 5.471, "b": 3.431, "c": 12.009, "beta": 90.19}, "sites": [["Ni", "2e", 0.0029, 0.25, 0.1501], ["Pd", "2e", 0.0065, 0.25, 0.6601], ["Pd", "2e", 0.501, 0.25, 0.0936], ["Pd", "2e", 0.5048, 0.25, 0.5995], ["Si", "2e", 0.1565, 0.25, 0.9619], ["Si", "2e", 0.1767, 0.25, 0.463], ["Si", "2e", 0.6821, 0.25, 0.2787], ["Si", "2e", 0.6971, 0.25, 0.7975]], "relaxed_in": "r²SCAN", "starting_structure": "an ordered model of a disordered alloy, made by putting other elements into a structure from the Materials Project or the Crystallography Open Database and relaxing it with the learned potential PET-OMat"}, "values": {"conductivity_W_per_m_K": 4.8, "conductivity_by_axis_W_per_m_K": {"a": 5.5, "b": 4.5, "c": 4.5}, "isotopically_pure_conductivity_W_per_m_K": 4.9, "conductivity_in_100_nm_grains_W_per_m_K": 3.2, "lattice_thermal_diffusivity_mm2_per_s": 1.8, "isochoric_heat_capacity_MJ_per_m3_K": 2.65, "heat_carriers": {"median_free_path_nm": 41, "median_speed_km_per_s": 2.9, "median_lifetime_ps": 12, "percent_of_heat_capacity_that_carries_half_the_heat": 0.59}, "frequency_below_which_heat_is_carried_cm-1": {"50%": 59, "90%": 134}, "percent_of_heat_by_frequency_cm-1": {"0 to 40": 24, "40 to 60": 28, "60 to 80": 21, "80 to 100": 12, "100 to 120": 4, "120 to 140": 2, "140 to 160": 2, "160 to 180": 2, "over 180": 5}, "percent_of_heat_by_branch": {"1": 23, "2": 19, "3": 25, "4": 6, "5": 10, "6": 3, "7 to 48": 15}, "modes_that_carry_the_most_heat": [{"branch": 3, "at": "q = (1/9, 0, 0)", "equivalent_wavevectors": 2, "frequency_cm-1": 40, "speed_km_per_s": 5.8, "lifetime_ps": 53, "percent_of_heat": 6.0}, {"branch": 3, "at": "q = (0, 1/13, 0)", "equivalent_wavevectors": 2, "frequency_cm-1": 38, "speed_km_per_s": 4.9, "lifetime_ps": 50, "percent_of_heat": 4.7}, {"branch": 3, "at": "q = (0, 0, 1/3)", "equivalent_wavevectors": 2, "frequency_cm-1": 53, "speed_km_per_s": 5.5, "lifetime_ps": 25, "percent_of_heat": 4.1}, {"branch": 3, "at": "q = (1/9, 1/13, 0)", "equivalent_wavevectors": 4, "frequency_cm-1": 59, "speed_km_per_s": 5.3, "lifetime_ps": 16, "percent_of_heat": 3.0}, {"branch": 5, "at": "q = (1/9, 0, −1/3)", "equivalent_wavevectors": 2, "frequency_cm-1": 69, "speed_km_per_s": 5.4, "lifetime_ps": 18, "percent_of_heat": 2.1}, {"branch": 1, "at": "q = (0, 1/13, 1/3)", "equivalent_wavevectors": 4, "frequency_cm-1": 28, "speed_km_per_s": 2.5, "lifetime_ps": 37, "percent_of_heat": 1.9}, {"branch": 2, "at": "q = (1/9, 0, 0)", "equivalent_wavevectors": 2, "frequency_cm-1": 26, "speed_km_per_s": 3.8, "lifetime_ps": 36, "percent_of_heat": 1.7}, {"branch": 5, "at": "q = (1/9, 1/13, −1/3)", "equivalent_wavevectors": 4, "frequency_cm-1": 81, "speed_km_per_s": 4.8, "lifetime_ps": 11, "percent_of_heat": 1.7}], "heat_capacity_weighted_anharmonic_linewidth_percent_of_frequency": 1.7, "cubic_forces_at_classical_thermal_displacements_percent_of_harmonic": 19, "four_phonon_percent_of_heat_carrying_phonons_scattering": 5, "tunnelling_percent_of_conductivity": 5}, "ground_state": {"method": "r²SCAN", "program": "dft", "energy_above_hull_meV_per_atom": 37, "magnetic_order": "none"}, "notes_on_the_results": {"notes": ["The conductivity would be 5% higher without four-phonon scattering, and unchanged in the relaxation-time approximation.", "Our own correction for the longest sound waves, which phono3py's mesh samples poorly, gives 16% of the conductivity.", "A separate calculation of its harmonic spectrum, by frozen waves, found no imaginary mode at its own wavevectors."]}, "run_times": {"this_property": ["Drawing of randomly displaced supercells: 1 s on 4 vCPUs (AMD EPYC).", "r²SCAN single point, 90 runs: from 18 s (48 atoms, 24 k-points) to 97 s (80 atoms, 36 k-points) on 16 vCPUs, summing to 65 min.", "phono3py and FourPhonon, phonon Boltzmann transport with three-phonon scattering and randomly sampled four-phonon processes, after a fit of force constants to given forces (16 atoms, 351 three-phonon q-points): 3.8 min on 16 vCPUs (Intel Xeon).", "Together these used 18 vCPU-hours."]}}